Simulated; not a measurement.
{"formula": "La3NbO7", "space_group": "C222_1", "property": "orbital make-up of the electronic states", "method": {"name": "r²SCAN, with Löwdin's projections of the states", "program": "our DFT code", "known_error": "In our tests on 61 crystals, our DFT code and VASP agreed within 0.05 eV on a centre and 1 point on a share nine times in ten, but another choice of orbitals often changes a share by 10 to 60% of itself, and typically moves a centre by 0.1 eV, or by 0.3 for an early metal's d and 0.7 for a metal's p."}, "notes": ["Our DFT code projects the states on free atoms' orbitals, made orthogonal by Löwdin's method, and our own script averages over energy, so counts and shares are approximate.", "A shell's centre is the mean energy of the middle 80% of its filled states, over all its element's atoms, and its marks are the means around their 10% and 90% points. Its count includes its share of the bonds, so a formally empty shell has one too.", "What a shell has below the lowest energy that is counted, as in the 2s bands of N, O and F, is left out, so its count can be short.", "Energies are from the valence-band top, and states are counted down to −12 eV. A shell may have gaps between its marks, so its centre is a mean and needn't be a level. Weight in a distant band can pull a mark far out, and the centre too.", "The shares of the highest filled and the lowest empty state are means over any states that are degenerate with them. Those within 0.3 eV can differ, since a flatter band nearby can outweigh that state.", "The rest of the states lies in shells that aren't named, such as most elements' outer s, or in no orbital, as between the atoms. Most metals' empty p shells aren't projected on, so their neighbours' counts and shares take in part of that weight.", "The d shell of La is wide enough to take in part of the neighbours' states, so its weight in the filled states can be too high.", "The f shell of La is empty in the free atom, so its count is mixed in from other states, and its weight in the filled states depends much on the projection.", "r²SCAN puts the empty f levels of La too low, so their share of the lowest empty states can be too high.", "The remaining notes are on the crystal's structure and ground state.", "In a wide-gap oxide of Ti, V, Nb, Ta, Mo or W, the gap in r²SCAN is typically 0 to 15% below the measured edge of absorption, by our tests."], "values": {"filled_shells": {"La 5d": {"electrons_per_atom": 1.1, "centre_eV": -2.06, "lower_mark_eV": -3.4, "upper_mark_eV": -0.8}, "La 4f": {"electrons_per_atom": 0.2, "centre_eV": -1.04, "lower_mark_eV": -2.5, "upper_mark_eV": -0.3}, "Nb 4d": {"electrons_per_atom": 2.5, "centre_eV": -3.35, "lower_mark_eV": -4.3, "upper_mark_eV": -2.0}, "O 2p": {"electrons_per_atom": 4.8, "centre_eV": -1.64, "lower_mark_eV": -3.4, "upper_mark_eV": -0.4}}, "shares_within_0.3_eV_of_the_valence_band_top_percent": {"O 2p": 89, "La 4f": 4, "La 5d": 2, "the rest": 5}, "shares_within_0.3_eV_of_the_conduction_band_bottom_percent": {"Nb 4d": 74, "O 2p": 16, "La 5d": 4, "La 4f": 3, "the rest": 2}, "shares_of_the_highest_filled_state_percent": {"O 2p": 90, "La 4f": 5, "La 5d": 1, "the rest": 4}, "shares_of_the_lowest_empty_state_percent": {"Nb 4d": 79, "O 2p": 12, "La 5d": 6, "La 4f": 3, "the rest": 1}}, "structure": {"cell": {"a": 7.774, "b": 11.052, "c": 7.824}, "sites": [["La", "4a", 0.0198, 0, 0], ["La", "8c", 0.2339, 0.2672, 0.7556], ["Nb", "4a", 0.5009, 0, 0], ["O", "4b", 0, 0.1285, 0.25], ["O", "4b", 0, 0.552, 0.25], ["O", "4b", 0, 0.8655, 0.25], ["O", "8c", 0.1779, 0.3772, 0.0333], ["O", "8c", 0.1963, 0.38, 0.478]], "relaxed_in": "r²SCAN", "starting_structure": "a calculated one from the Alexandria database"}, "ground_state": {"method": "r²SCAN", "program": "our DFT code", "energy_above_hull_meV_per_atom": 8, "magnetic_order": "none"}, "notes_on_the_results": {"notes": ["The remaining notes are on the crystal's structure and ground state.", "The crystal lies 8 meV per atom above another structure of this formula, a measured one (COD 1001651) in space group Pnma."]}, "run_times": {"this_property": ["Our DFT code, r²SCAN single point with density of states (22 atoms, 4×4×4 k-mesh, 567-point k-mesh for the density of states): 55 s on 16 vCPUs (AMD EPYC)."]}}